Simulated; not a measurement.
{"formula": "Rb2Pd3Se4", "space_group": "Fddd", "property": "point defect", "of": {"defect": "Se vacancy"}, "method": {"name": "r²SCAN+rVV10 supercell at one k-point, searched from several starting structures in PBEsol, corrected for its size, and set against HSE06's band edges", "program": "VASP 6.6.1, with our DFT code for the band edges and the permittivity, and pydefect 0.10.1 for the correction", "known_error": "Seven anion vacancies' levels were 0.6 eV from measured ones on average; formation energies were 0.5 eV off for Schottky and Frenkel pairs, nearly all in halides, and a like calculation of neutral oxygen vacancies was 0.8 eV off."}, "notes": ["Charges from +2 to 0 were calculated, in a supercell of 54 atoms whose images lie 11.0 Å apart. There, at one mean-value k-point, away from Γ, VASP relaxed five defect structures with PBEsol, and then, with r²SCAN+rVV10, the best at each charge that the defect held. A relaxation stops, often at its first step in the second functional, once it is predicted to gain under 4 meV more in the first or 8 meV in the second, and that gain is counted. One that runs out of steps may have up to 50 meV left. The size correction (after Kumagai and Oba) uses a static permittivity of 8.7 to 10.7 by axis."], "caution": "Some of these results are doubtful; see the notes after them.", "values": {"host_band_gap_eV": 1.63, "stable_charges": [0], "further_charges_may_be_stable": true, "transition_levels": [], "formation_energy_with_fermi_level_at_valence_band_top_eV": {"0": 1.19}, "formation_energy_with_fermi_level_in_mid_gap_eV": 1.19, "growth_for_these_energies": {"favours_the_defect": "most", "chemical_potentials_from_elements_at_0_K_eV": {"Se": -1.04}, "in_equilibrium_with": ["elemental Pd", "solid Rb₂PdSe₂ from the Materials Project"]}, "opposite_growth": {"chemical_potentials_from_elements_at_0_K_eV": {"Se": -0.09}, "in_equilibrium_with": ["solid PdSe₂ (structure by analogy)", "solid Rb₂Se₃ from the Materials Project"], "adds_to_formation_energy_eV": 0.96}}, "structure": {"origin_choice": 2, "cell": {"a": 6.36, "b": 11.051, "c": 26.861}, "sites": [["Rb", "16g", 0.125, 0.125, 0.5502], ["Pd", "8a", 0.125, 0.125, 0.125], ["Pd", "16g", 0.125, 0.125, 0.3746], ["Se", "32h", 0.1217, 0.2914, 0.0637]], "relaxed_in": "r²SCAN+rVV10", "starting_structure": "a calculated one from the Materials Project"}, "ground_state": {"method": "r²SCAN+rVV10", "program": "our DFT code", "energy_above_hull_meV_per_atom": 0, "magnetic_order": "none"}, "notes_on_the_results": {"notes": ["Aligned by the mean electrostatic potential, HSE06's valence-band top lies 0.32 eV below r²SCAN+rVV10's, and its conduction-band bottom 0.27 eV above r²SCAN+rVV10's, whose gap is 1.04 eV with the supercell's settings. Unless it is said below, a deep level stays put while those edges move, so its depth changes by that edge's shift.", "The defect is neutral at every Fermi level, with no level in the gap. No positive state was found to be stable in the gap (though the crossing (+1/0) lies only 0.11 eV inside the valence band).", "At a charge of 0, its 3 nearest Pd (at first 2.47 Å away) move by under 0.05 Å on average.", "No run was made at a negative charge, since the search stops where PBEsol shows no level of the defect's own for more electrons, so such a state isn't ruled out.", "The charge +1 would be stable if its energy weren't taken to move with the valence-band top from r²SCAN to HSE06. In our runs HSE06 gave about two thirds of such defects a positive charge, so any level near that band may be wrong, and +1 may be stable.", "These numbers aren't settled, and are only for information. With the Fermi level at the valence-band top, the formation energy came out at 1.30 eV at a charge of +1.", "The remaining notes are on the crystal's structure and ground state.", "At its size, the gap in r²SCAN+rVV10 is typically 20 to 40% too narrow, by our tests, and can be under half the real one."]}, "run_times": {"this_property": ["Our DFT code, r²SCAN single point, 2 runs (18 atoms): 17 s (20 k-points) and 32 s (96 k-points) on 4 vCPUs (AMD EPYC).", "Our DFT code, r²SCAN single point with band energies, 3 runs (18 atoms, 20 k-points): from 12 s (bands at 34 k-points) to 15 s (bands at 43 k-points) on 16 vCPUs (AMD EPYC), summing to 40 s.", "Our DFT code, HSE06 single point with band energies (18 atoms, 50 k-points, bands at 4 k-points): 5.9 min on 32 vCPUs (AMD EPYC).", "Our DFT code, r²SCAN single point with band energies (18 atoms, 75 k-points, bands at 4 k-points): 14 s on 4 vCPUs (AMD EPYC).", "Our DFT code, r²SCAN DFPT Γ-point phonons, permittivity and Born charges with their ground state (18 atoms, 75 k-points, further k-points of its own for the field's response): 2.0 min on 16 vCPUs (AMD EPYC).", "pydefect, finite-size charge corrections, 4 runs: 2 to 3 s each on 4 vCPUs (AMD EPYC), summing to 10 s.", "Its runs, timed or not, include those on the perfect crystal, and any on an element, but not those behind its hull of competing phases."]}}